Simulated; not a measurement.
{"formula": "Sr3Pt3Sn", "space_group": "Cmcm", "property": "Bader charges", "method": {"name": "r²SCAN, with Bader's analysis of the density", "program": "our DFT code", "known_error": "In our tests on over 100 crystals, our DFT code's and VASP's mean charges of an element differed by 0.01 e in the median, and by about 0.3 e at most, in perchlorates, where our DFT code's match a calculation with all the electrons."}, "notes": ["Sites are numbered by element in the order of the structure's list, and are given only where an element's atoms differ by 0.05 e or more.", "A Bader charge is not an oxidation state: in a salt it's usually smaller, and in an alloy it also counts how the atoms share the space.", "Our own script averages the atoms' charges, and gives any maximum of the density on a bond between two like atoms of a non-metal or metalloid to those atoms.", "Electrons between the atoms, as in an electride, count as an atom's unless the density has a maximum there.", "The values leave out spin–orbit coupling."], "values": {"mean_charges_e": {"Sr": 1.36, "Pt": -1.33, "Sn": -0.07}, "charges_of_unlike_sites_e": {"Pt1": -1.4, "Pt2": -1.3}, "mean_basin_volumes_Å3": {"Sr": 19.9, "Pt": 31.1, "Sn": 28.5}}, "structure": {"cell": {"a": 4.482, "b": 11.138, "c": 14.557}, "sites": [["Sr", "4c", 0, -0.001, 0.25], ["Sr", "8f", 0, 0.2834, 0.1051], ["Pt", "4c", 0, 0.6923, 0.25], ["Pt", "8f", 0, 0.4233, 0.5889], ["Sn", "4a", 0, 0, 0]], "relaxed_in": "r²SCAN", "starting_structure": "a calculated one from the Alexandria database"}, "ground_state": {"method": "r²SCAN", "program": "our DFT code", "energy_above_hull_meV_per_atom": 54, "magnetic_order": "none"}, "run_times": {"this_property": ["Our DFT code, r²SCAN single point with Bader charges (14 atoms, 288 k-points): 22 s on 16 vCPUs (Intel Xeon)."]}}